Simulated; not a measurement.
{"material": "Al₃Sc(111) on Ti-ended Ti₂AlN(0001) (211 MAX structure)", "family": "metal films on conducting carbides and nitrides", "design": {"metal": "Al3Sc(111)", "substrate": "Ti2AlN(0001):Ti"}, "interface": "Al₃Sc(111) on Ti-ended Ti₂AlN(0001) (211 MAX structure)", "metal_structure": "L1₂", "model": "A clean film on a clean face, at 0 K. It is strained to a common cell with at least six of its atoms to a layer, and never to a smaller one or a multiple of that, even where the two lattices match, so it usually meets the face at many different sites. The work of adhesion is the work to part them, or twice the metal's surface energy if that is less. The contact angle follows from it by the Young–Dupré equation.", "method": "r²SCAN+rVV10 with PAW at 450 eV, in the DFT code. The learned potential PET-MAD searched for the face's reconstruction and the film's placing, and DFT relaxed the lowest that it found, with the ceramic's lower half held and the film's outer layers rigid. There is no dipole correction. Each material's crystal and surface energy, and an insulator's band edges, were calculated once beforehand, and aren't among this design's timed runs.", "check_against_measurements": {"summary": "The work of adhesion was compared with published wetting, mostly read at second hand (Samsonov 1980, Xiao 1996, Nicholas 1998, Frage 2002, and others). Nearly all is of liquid drops, whose works were divided by 0.78, the median ratio of the liquids' measured tensions to the calculated surface energies. Only six pairs on these crystals were scored, too few for a verdict. Changes between Ag, Cu, Co and Ni on TiN were 0.89 J/m² off, against 1.68 for predicting none. The one change of substrate was 2.7 J/m² off, against a single doubtful angle for Co on ZrN, so the least change is supported only for a change of metal. On TiN and TiC, Ag, Cu, Co and Sn came out 0.5 to 1.2 J/m² too high. Pairs that reacted in the laboratory or were disputed were left out, though some are allowed here, such as Co on TiC. The angle was not scored, and the height is unchecked. Those six are all on the rock salt structure. Two that were found later, Cu on Mo₂C and Ag on Ti₂SnC, were missed by 0.1 and 0.2 J/m². The second was calculated to wet fully, so its value is just twice silver's surface energy. The other structures are unchecked, as are films of Sb, Bi and compounds.", "properties": {"work of adhesion": {"bar": "missed, with an error in a change of 1.30 J/m² where at most 0.45 was allowed, on 4 independent changes where 8 were needed", "least_change_taken_as_resolved": "1.5 J/m²"}}}, "warnings": ["This face's ending names its highest atoms, or an ionic crystal's highest cation, which needn't make up its whole outer plane.", "To fit the cell, the film is strained by over 7% in one direction, far more than a thick film would hold. The work to part is that strained film's, while the metal's surface energy, which sets the contact angle and caps the work of adhesion, is the unstrained one.", "The film is perfectly ordered, and none of its elements is let gather at a face. Its contact angle is only formal."], "work_of_adhesion_J_per_m2": 3.0, "work_to_part_J_per_m2": 3.79, "work_to_part_before_sides_relax_J_per_m2": 4.02, "work_to_part_by_PET_MAD_J_per_m2": 3.66, "given_back_as_sides_relax_J_per_m2": {"film": 0.17, "ceramic": 0.07}, "contact_angle_degrees": 0, "metal_surface_energy_J_per_m2": 1.5, "ceramic_surface_energy_mean_of_both_faces_J_per_m2": 2.55, "first_layer_above_highest_ceramic_atom_angstrom": 2.31, "first_layer_to_nearest_ceramic_atom": {"Al–Al": {"least_angstrom": 6.97, "mean_angstrom": 7.03, "film_atoms": 12, "film_atoms_near_the_least": 12, "near_means_within_angstrom": 0.35}, "Al–Ti": {"least_angstrom": 2.58, "mean_angstrom": 2.69, "film_atoms": 12, "film_atoms_near_the_least": 12, "near_means_within_angstrom": 0.35}, "Al–N": {"least_angstrom": 3.5, "mean_angstrom": 3.67, "film_atoms": 12, "film_atoms_near_the_least": 12, "near_means_within_angstrom": 0.35}, "Sc–Al": {"least_angstrom": 7.14, "mean_angstrom": 7.22, "film_atoms": 4, "film_atoms_near_the_least": 4, "near_means_within_angstrom": 0.35}, "Sc–Ti": {"least_angstrom": 2.7, "mean_angstrom": 2.87, "film_atoms": 4, "film_atoms_near_the_least": 4, "near_means_within_angstrom": 0.35}, "Sc–N": {"least_angstrom": 3.78, "mean_angstrom": 3.91, "film_atoms": 4, "film_atoms_near_the_least": 4, "near_means_within_angstrom": 0.35}}, "in_the_top_angstrom_of_a_cell_of_the_bare_face": "1 Ti", "area_angstrom2": 114.7, "film_principal_strains": [0.0743, -0.0743], "angle_as_laid_between_film_shortest_in_plane_bond_and_face_shortest_repeat_degrees": 12.2, "k_mesh": [3, 3, 1], "crystals": ["Ti₂AlN is indexed in P63/mmc, with a = 2.971 Å, c = 13.601 Å, as DFT relaxed it. It started from the Materials Project's entry mp-4978, which PET-MAD relaxed first.", "Al₃Sc is indexed in Pm-3m, with a = 4.079 Å, as DFT relaxed it. It started from the Materials Project's entry mp-2121, which PET-MAD relaxed first."], "structure_relaxed_by_PET_MAD": {"cell_angstrom": [[-10.398, -2.573, 0.0], [2.971, -10.292, 0.0], [0.0, 0.0, 31.907]], "elements": ["Al", "Al", "Al", "Al", "Al", "Al", "Al", "Al", "Al", "Al", "Al", "Al", "Al", "Al", "Al", "Ti", "Ti", "Ti", "Ti", "Ti", "Ti", "Ti", "Ti", "Ti", "Ti", "Ti", "Ti", "Ti", "Ti", "Ti", "N", "N", "N", "N", "N", "N", "N", "N", "N", "N", "N", "N", "N", "N", "N", "Ti", "Ti", "Ti", "Ti", "Ti", "Ti", "Ti", "Ti", "Ti", "Ti", "Ti", "Ti", "Ti", "Ti", "Ti", "Al", "Al", "Al", "Al", "Al", "Al", "Al", "Al", "Al", "Al", "Al", "Al", "Al", "Al", "Al", "Ti", "Ti", "Ti", "Ti", "Ti", "Ti", "Ti", "Ti", "Ti", "Ti", "Ti", "Ti", "Ti", "Ti", "Ti", "N", "N", "N", "N", "N", "N", "N", "N", "N", "N", "N", "N", "N", "N", "N", "Ti", "Ti", "Ti", "Ti", "Ti", "Ti", "Ti", "Ti", "Ti", "Ti", "Ti", "Ti", "Ti", "Ti", "Ti", "Al", "Al", "Al", "Al", "Al", "Al", "Al", "Al", "Al", "Al", "Al", "Al", "Sc", "Sc", "Sc", "Sc", "Al", "Al", "Al", "Al", "Al", "Al", "Al", "Al", "Al", "Al", "Al", "Al", "Sc", "Sc", "Sc", "Sc", "Al", "Al", "Al", "Al", "Al", "Al", "Al", "Al", "Al", "Al", "Al", "Al", "Sc", "Sc", "Sc", "Sc", "Al", "Al", "Al", "Al", "Al", "Al", "Al", "Al", "Al", "Al", "Al", "Al", "Sc", "Sc", "Sc", "Sc"], "positions_angstrom": [[-5.942, -8.576, 5.5], [-7.427, -6.004, 5.5], [-8.913, -3.431, 5.5], [-2.971, -8.576, 5.5], [-4.456, -6.004, 5.5], [-5.942, -3.431, 5.5], [-4.456, -11.149, 5.5], [0.0, -8.576, 5.5], [-1.485, -6.004, 5.5], [-2.971, -3.431, 5.5], [-1.485, -11.149, 5.5], [1.486, -6.004, 5.5], [0.0, -3.431, 5.5], [-1.485, -0.858, 5.5], [-7.427, -11.149, 5.5], [-4.456, -9.434, 7.725], [-5.942, -6.861, 7.725], [-7.427, -4.288, 7.725], [-1.485, -9.434, 7.725], [-2.971, -6.861, 7.725], [-4.456, -4.288, 7.725], [-5.942, -1.715, 7.725], [1.486, -9.434, 7.725], [0.0, -6.861, 7.725], [-1.485, -4.288, 7.725], [-2.971, -1.715, 7.725], [-7.427, -9.434, 7.725], [-8.913, -6.861, 7.725], [0.0, -1.715, 7.725], [-5.942, -12.007, 7.725], [-5.942, -10.292, 8.906], [-7.427, -7.719, 8.906], [-8.913, -5.146, 8.906], [-2.971, -10.292, 8.906], [-4.456, -7.719, 8.906], [-5.942, -5.146, 8.906], [-7.427, -2.573, 8.906], [0.0, -10.292, 8.906], [-1.485, -7.719, 8.906], [-2.971, -5.146, 8.906], [-4.456, -2.573, 8.906], [1.486, -7.719, 8.906], [0.0, -5.146, 8.906], [-1.485, -2.573, 8.906], [0.0, -0.0, 8.906], [-5.942, -8.576, 10.068], [-7.427, -6.003, 10.068], [-8.913, -3.43, 10.068], [-2.971, -8.576, 10.068], [-4.456, -6.003, 10.068], [-5.942, -3.43, 10.068], [-4.456, -11.149, 10.068], [0.0, -8.576, 10.068], [-1.485, -6.003, 10.068], [-2.971, -3.43, 10.068], [-1.485, -11.149, 10.068], [1.486, -6.003, 10.068], [0.0, -3.43, 10.068], [-1.486, -0.858, 10.068], [-7.427, -11.149, 10.068], [-4.474, -9.429, 12.296], [-5.948, -6.857, 12.307], [-7.423, -4.293, 12.305], [-1.491, -9.428, 12.288], [-2.977, -6.848, 12.292], [-4.46, -4.285, 12.297], [-5.95, -1.716, 12.292], [1.488, -9.429, 12.293], [0.008, -6.852, 12.295], [-1.473, -4.282, 12.294], [-2.97, -1.713, 12.288], [-7.434, -9.43, 12.304], [-8.898, -6.863, 12.306], [0.014, -1.719, 12.296], [-5.95, -12.007, 12.296], [-5.969, -8.584, 14.564], [-7.407, -6.006, 14.575], [-8.9, -3.451, 14.537], [-2.997, -8.566, 14.522], [-4.459, -5.992, 14.548], [-5.946, -3.422, 14.542], [-4.472, -11.14, 14.52], [-0.004, -8.577, 14.522], [-1.482, -5.995, 14.515], [-2.962, -3.428, 14.509], [-1.497, -11.147, 14.507], [1.491, -6.011, 14.558], [0.035, -3.436, 14.536], [-1.464, -0.863, 14.522], [-7.457, -11.148, 14.541], [-5.979, -10.283, 15.705], [-7.422, -7.728, 15.742], [-8.864, -5.143, 15.731], [-3.008, -10.264, 15.652], [-4.462, -7.719, 15.679], [-5.911, -5.135, 15.728], [-7.423, -2.559, 15.705], [-0.015, -10.294, 15.646], [-1.504, -7.722, 15.648], [-2.964, -5.139, 15.678], [-4.456, -2.547, 15.679], [1.456, -7.745, 15.721], [0.007, -5.154, 15.703], [-1.456, -2.573, 15.671], [-0.016, -0.024, 15.7], [-4.51, -9.425, 16.892], [-5.88, -6.871, 16.9], [-7.336, -4.257, 16.919], [-1.522, -9.452, 16.807], [-2.951, -6.86, 16.838], [-4.41, -4.222, 16.85], [-5.949, -1.641, 16.84], [1.426, -9.504, 16.875], [-0.044, -6.885, 16.84], [-1.473, -4.273, 16.814], [-2.943, -1.707, 16.784], [-7.51, -9.45, 16.943], [-8.898, -6.863, 16.89], [0.048, -1.767, 16.899], [-5.976, -12.009, 16.726], [-13.326, -15.629, 19.16], [-8.519, -11.087, 19.344], [-11.573, -20.513, 19.175], [-7.462, -16.467, 19.129], [-13.666, -12.815, 19.198], [-6.367, -18.89, 19.176], [-12.356, -18.02, 19.291], [-8.272, -13.762, 19.206], [-11.012, -13.325, 19.121], [-6.29, -9.303, 19.283], [-9.479, -18.483, 19.125], [-5.567, -14.619, 19.3], [-5.65, -11.948, 19.421], [-11.494, -10.679, 19.432], [-4.281, -17.022, 19.464], [-10.29, -15.923, 19.402], [-6.357, -13.518, 21.689], [-12.216, -12.276, 21.65], [-4.788, -18.666, 21.672], [-10.769, -17.423, 21.691], [-7.008, -10.929, 21.684], [-10.012, -19.977, 21.632], [-5.665, -16.105, 21.685], [-11.56, -14.858, 21.659], [-3.982, -11.652, 21.663], [-9.903, -10.26, 21.696], [-2.489, -16.795, 21.662], [-8.537, -15.429, 21.639], [-9.313, -12.85, 21.684], [-4.727, -9.079, 21.689], [-7.831, -18.029, 21.651], [-3.393, -14.26, 21.674], [-5.338, -10.567, 24.052], [-8.309, -19.572, 24.052], [-3.853, -15.712, 24.052], [-9.795, -14.426, 24.052], [-4.596, -13.14, 24.052], [-10.538, -11.853, 24.052], [-3.11, -18.285, 24.052], [-9.052, -16.999, 24.052], [-7.567, -12.496, 24.052], [-13.508, -11.21, 24.052], [-6.081, -17.642, 24.052], [-12.023, -16.356, 24.052], [-12.766, -13.783, 24.052], [-8.309, -9.923, 24.052], [-11.28, -18.929, 24.052], [-6.824, -15.069, 24.052], [-13.261, -15.284, 26.407], [-8.805, -11.424, 26.407], [-11.776, -20.429, 26.407], [-7.319, -16.57, 26.407], [-14.004, -12.711, 26.407], [-6.576, -19.143, 26.407], [-12.518, -17.856, 26.407], [-8.062, -13.997, 26.407], [-11.033, -13.354, 26.407], [-6.576, -9.495, 26.407], [-9.547, -18.5, 26.407], [-5.091, -14.64, 26.407], [-5.834, -12.068, 26.407], [-11.776, -10.781, 26.407], [-4.348, -17.213, 26.407], [-10.29, -15.927, 26.407]]}, "structure_relaxed_by_DFT": {"cell_angstrom": [[-10.398, -2.573, 0.0], [2.971, -10.292, 0.0], [0.0, 0.0, 31.907]], "elements": ["Al", "Al", "Al", "Al", "Al", "Al", "Al", "Al", "Al", "Al", "Al", "Al", "Al", "Al", "Al", "Ti", "Ti", "Ti", "Ti", "Ti", "Ti", "Ti", "Ti", "Ti", "Ti", "Ti", "Ti", "Ti", "Ti", "Ti", "N", "N", "N", "N", "N", "N", "N", "N", "N", "N", "N", "N", "N", "N", "N", "Ti", "Ti", "Ti", "Ti", "Ti", "Ti", "Ti", "Ti", "Ti", "Ti", "Ti", "Ti", "Ti", "Ti", "Ti", "Al", "Al", "Al", "Al", "Al", "Al", "Al", "Al", "Al", "Al", "Al", "Al", "Al", "Al", "Al", "Ti", "Ti", "Ti", "Ti", "Ti", "Ti", "Ti", "Ti", "Ti", "Ti", "Ti", "Ti", "Ti", "Ti", "Ti", "N", "N", "N", "N", "N", "N", "N", "N", "N", "N", "N", "N", "N", "N", "N", "Ti", "Ti", "Ti", "Ti", "Ti", "Ti", "Ti", "Ti", "Ti", "Ti", "Ti", "Ti", "Ti", "Ti", "Ti", "Al", "Al", "Al", "Al", "Al", "Al", "Al", "Al", "Al", "Al", "Al", "Al", "Sc", "Sc", "Sc", "Sc", "Al", "Al", "Al", "Al", "Al", "Al", "Al", "Al", "Al", "Al", "Al", "Al", "Sc", "Sc", "Sc", "Sc", "Al", "Al", "Al", "Al", "Al", "Al", "Al", "Al", "Al", "Al", "Al", "Al", "Sc", "Sc", "Sc", "Sc", "Al", "Al", "Al", "Al", "Al", "Al", "Al", "Al", "Al", "Al", "Al", "Al", "Sc", "Sc", "Sc", "Sc"], "positions_angstrom": [[-5.942, -8.576, 5.5], [-7.427, -6.004, 5.5], [-8.913, -3.431, 5.5], [-2.971, -8.576, 5.5], [-4.456, -6.004, 5.5], [-5.942, -3.431, 5.5], [-4.456, -11.149, 5.5], [0.0, -8.576, 5.5], [-1.485, -6.004, 5.5], [-2.971, -3.431, 5.5], [-1.485, -11.149, 5.5], [1.486, -6.004, 5.5], [0.0, -3.431, 5.5], [-1.485, -0.858, 5.5], [-7.427, -11.149, 5.5], [-4.456, -9.434, 7.725], [-5.942, -6.861, 7.725], [-7.427, -4.288, 7.725], [-1.485, -9.434, 7.725], [-2.971, -6.861, 7.725], [-4.456, -4.288, 7.725], [-5.942, -1.715, 7.725], [1.486, -9.434, 7.725], [0.0, -6.861, 7.725], [-1.485, -4.288, 7.725], [-2.971, -1.715, 7.725], [-7.427, -9.434, 7.725], [-8.913, -6.861, 7.725], [0.0, -1.715, 7.725], [-5.942, -12.007, 7.725], [-5.942, -10.292, 8.906], [-7.427, -7.719, 8.906], [-8.913, -5.146, 8.906], [-2.971, -10.292, 8.906], [-4.456, -7.719, 8.906], [-5.942, -5.146, 8.906], [-7.427, -2.573, 8.906], [0.0, -10.292, 8.906], [-1.485, -7.719, 8.906], [-2.971, -5.146, 8.906], [-4.456, -2.573, 8.906], [1.486, -7.719, 8.906], [0.0, -5.146, 8.906], [-1.485, -2.573, 8.906], [0.0, -0.0, 8.906], [-5.942, -8.576, 10.068], [-7.427, -6.003, 10.068], [-8.913, -3.43, 10.068], [-2.971, -8.576, 10.068], [-4.456, -6.003, 10.068], [-5.942, -3.43, 10.068], [-4.456, -11.149, 10.068], [0.0, -8.576, 10.068], [-1.485, -6.003, 10.068], [-2.971, -3.43, 10.068], [-1.485, -11.149, 10.068], [1.486, -6.003, 10.068], [0.0, -3.43, 10.068], [-1.486, -0.858, 10.068], [-7.427, -11.149, 10.068], [-4.469, -9.424, 12.296], [-5.939, -6.858, 12.31], [-7.423, -4.295, 12.307], [-1.489, -9.419, 12.29], [-2.971, -6.846, 12.295], [-4.458, -4.285, 12.299], [-5.95, -1.716, 12.294], [1.486, -9.428, 12.292], [0.011, -6.852, 12.3], [-1.47, -4.277, 12.298], [-2.97, -1.707, 12.292], [-7.428, -9.429, 12.308], [-8.893, -6.863, 12.313], [0.011, -1.717, 12.298], [-5.95, -12.01, 12.298], [-5.95, -8.57, 14.57], [-7.403, -5.997, 14.583], [-8.899, -3.437, 14.534], [-2.989, -8.559, 14.528], [-4.448, -5.986, 14.547], [-5.941, -3.414, 14.542], [-4.467, -11.132, 14.517], [-0.001, -8.567, 14.528], [-1.48, -5.988, 14.524], [-2.959, -3.42, 14.512], [-1.492, -11.139, 14.513], [1.495, -6.006, 14.568], [0.034, -3.42, 14.544], [-1.469, -0.848, 14.522], [-7.446, -11.14, 14.531], [-5.974, -10.267, 15.704], [-7.415, -7.716, 15.754], [-8.86, -5.135, 15.738], [-3.004, -10.259, 15.665], [-4.452, -7.708, 15.697], [-5.903, -5.127, 15.733], [-7.416, -2.554, 15.705], [-0.012, -10.288, 15.668], [-1.502, -7.716, 15.668], [-2.961, -5.13, 15.697], [-4.453, -2.531, 15.691], [1.468, -7.735, 15.726], [0.01, -5.145, 15.716], [-1.449, -2.561, 15.679], [-0.007, -0.012, 15.7], [-4.503, -9.418, 16.907], [-5.883, -6.852, 16.914], [-7.329, -4.255, 16.927], [-1.517, -9.442, 16.812], [-2.953, -6.848, 16.866], [-4.404, -4.206, 16.857], [-5.95, -1.638, 16.856], [1.442, -9.482, 16.879], [-0.039, -6.888, 16.858], [-1.478, -4.256, 16.828], [-2.927, -1.709, 16.815], [-7.495, -9.438, 16.955], [-8.895, -6.852, 16.899], [0.05, -1.746, 16.908], [-5.967, -11.992, 16.743], [-13.278, -15.621, 19.183], [-8.508, -11.089, 19.341], [-11.58, -20.539, 19.184], [-7.477, -16.481, 19.13], [-13.718, -12.838, 19.219], [-6.365, -18.905, 19.158], [-12.384, -18.064, 19.254], [-8.369, -13.796, 19.179], [-11.139, -13.399, 19.132], [-6.338, -9.312, 19.341], [-9.451, -18.522, 19.147], [-5.606, -14.638, 19.291], [-5.673, -11.967, 19.428], [-11.501, -10.724, 19.401], [-4.317, -17.026, 19.465], [-10.31, -15.979, 19.385], [-6.36, -13.518, 21.706], [-12.208, -12.295, 21.658], [-4.783, -18.66, 21.701], [-10.768, -17.436, 21.701], [-6.992, -10.93, 21.705], [-9.986, -19.984, 21.651], [-5.678, -16.108, 21.706], [-11.566, -14.885, 21.666], [-3.989, -11.673, 21.683], [-9.923, -10.267, 21.707], [-2.483, -16.812, 21.663], [-8.556, -15.441, 21.646], [-9.318, -12.851, 21.652], [-4.71, -9.096, 21.668], [-7.825, -18.036, 21.628], [-3.42, -14.297, 21.639], [-5.329, -10.568, 24.045], [-8.3, -19.573, 24.045], [-3.844, -15.714, 24.045], [-9.786, -14.427, 24.045], [-4.586, -13.141, 24.045], [-10.528, -11.854, 24.045], [-3.101, -18.286, 24.045], [-9.043, -17.0, 24.045], [-7.558, -12.498, 24.045], [-13.499, -11.211, 24.045], [-6.072, -17.643, 24.045], [-12.014, -16.357, 24.045], [-12.757, -13.784, 24.045], [-8.3, -9.925, 24.045], [-11.271, -18.93, 24.045], [-6.815, -15.07, 24.045], [-13.252, -15.285, 26.4], [-8.795, -11.425, 26.4], [-11.766, -20.431, 26.4], [-7.31, -16.571, 26.4], [-13.994, -12.712, 26.4], [-6.567, -19.144, 26.4], [-12.509, -17.858, 26.4], [-8.053, -13.998, 26.4], [-11.024, -13.355, 26.4], [-6.567, -9.496, 26.4], [-9.538, -18.501, 26.4], [-5.082, -14.642, 26.4], [-5.824, -12.069, 26.4], [-11.766, -10.782, 26.4], [-4.339, -17.214, 26.4], [-10.281, -15.928, 26.4]]}, "work_of_adhesion_is_capped": "The calculated work to part is larger than the metal's own work of cohesion, so the work of adhesion is the latter. The work to part is the interface's, and a margin of under about 0.1 J/m² doesn't settle which would break first.", "run_times": ["search of a film's placings with PET-MAD (184 atoms): 122 s on 16 vCPUs (AMD EPYC).", "r²SCAN+rVV10 relaxation of a slab, 5 runs (64 to 184 atoms): 47 to 389 s each on 16 vCPUs (AMD EPYC)."]}